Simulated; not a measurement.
{"formula": "La4GaPS2", "space_group": "P2/m", "property": "plasma frequency and Fermi velocity", "method": {"name": "r²SCAN+rVV10", "program": "The DFT code and BoltzTraP2 26.3.1", "known_error": "In our tests on 28 metals, its plasma frequencies missed the measured ones by 13% in the median and were mostly too high, most of all in the magnets Fe and FeSn, at 1.7 and 2.6 times the measured."}, "notes": ["BoltzTraP2 interpolated the bands from 275 irreducible k-points. The sums over the Fermi surface are at 300 K, without spin–orbit coupling. The plasma frequency is Drude's, unscreened. All electrons are taken to have one mean free path λ, which isn't calculated. Correlations that make electrons heavier are left out."], "values": {"plasma_frequency_eV": 2.01, "rms_fermi_velocity_1e5_m_per_s": 3.67, "resistivity_times_mean_free_path_1e-16_ohm_m2": 47.7, "lowest_plasma_frequency_eV": 1.93, "highest_plasma_frequency_eV": 2.15, "resistivity_times_mean_free_path_along_best_axis_1e-16_ohm_m2": 43.3, "resistivity_times_mean_free_path_along_worst_axis_1e-16_ohm_m2": 51.2}, "structure": {"cell": {"a": 7.406, "b": 4.199, "c": 7.441, "beta": 108.97}, "sites": [["La", "2m", 0.2472, 0, 0.7451], ["La", "2n", 0.2551, 0.5, 0.2571], ["Ga", "1a", 0, 0, 0], ["P", "1f", 0, 0.5, 0.5], ["S", "1e", 0.5, 0.5, 0], ["S", "1g", 0.5, 0, 0.5]], "relaxed_in": "r²SCAN+rVV10", "starting_structure": "a calculated one from the Alexandria database"}, "ground_state": {"method": "r²SCAN+rVV10", "program": "dft", "energy_above_hull_meV_per_atom": 84, "magnetic_order": "none"}, "notes_on_the_results": {"notes": ["The plasma frequency is 2.15 eV at 20° from the normal to the ab plane, 1.96 along b and 1.93 at 20° from a, with a root mean square of 2.01. On their own k-mesh, these sums have 0.32 states per eV and atom at the Fermi level.", "The resistivity times λ is 43.3 × 10⁻¹⁶ Ω m² at 6° from the normal to the ab plane, 49.2 along b and 51.2 at 6° from a, with a harmonic mean of 47.7."]}, "run_times": {"this_property": ["r²SCAN+rVV10 single point with band energies, 3 runs (8 atoms, 224 k-points): from 6 s (bands at 100 k-points) to 12 s (bands at 320 k-points) on 16 vCPUs (AMD EPYC), summing to 27 s.", "BoltzTraP2, band interpolation and Boltzmann transport, 2 runs (8 atoms, 4 bands): 2 s (100 irreducible k-points) and 3 s (275 irreducible k-points) on 4 vCPUs (Intel Xeon).", "Together these used 7.5 vCPU-minutes."]}}